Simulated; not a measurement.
{"formula": "MgCd", "space_group": "Pmma", "property": "Seebeck coefficient against doping and temperature", "of": {"carriers": "electrons"}, "method": {"name": "Boltzmann equation at a constant relaxation time, on r²SCAN's bands with spin–orbit coupling", "program": "The DFT code and BoltzTraP2 26.3.1", "known_error": "In our tests on six undoped semimetals at 300 K, it had the wrong sign in four, and missed the measured coefficients by 9 to 177 μV/K. In later tests with the DFT code on ScAs and WSi₂, whose bands overlap by over 1 eV, it had the right signs, and missed their small coefficients by up to 7 μV/K. Our only test on a doped crystal whose bands overlap by over 0.1 eV in r²SCAN was Cu₃SbSe₄, which is really a semiconductor, and there it missed measured coefficients by up to 340 μV/K."}, "notes": ["Each mass is that of one parabolic band with as many electrons and the same conductivity or Seebeck coefficient. Those are of the electrons alone, and count the undoped crystal's own among them.", "The values without an axis are for grains of all orientations side by side.", "While one sign of carrier conducts, the coefficient depends on how the relaxation time changes with energy, and not on its length. The second set of values has scattering in proportion to the density of states, which in doped crystals missed measurements by more, nearly always falling short, and sometimes had the wrong sign. Among undoped semimetals it had the measured sign in CoSi, NbP, NbAs, TaAs and ScAs, but on r²SCAN's bands not in Fe₂VAl.", "Doping only moves the Fermi level in the static crystal's bands, which is crude at 10²¹ per cm³. Phonon drag and polarons are left out, and whether the crystal can be so doped or so heated isn't calculated."], "caution": "Some of these results are doubtful; see the notes after them.", "structure": {"cell": {"a": 4.953, "b": 3.213, "c": 5.248}, "sites": [["Mg", "2e", 0.25, 0, 0.1828], ["Cd", "2f", 0.25, 0.5, 0.6796]], "relaxed_in": "r²SCAN", "starting_structure": "a measured one from the Crystallography Open Database"}, "values": {"seebeck_coefficient_microvolt_per_K": null}, "ground_state": {"method": "r²SCAN", "program": "dft", "energy_above_hull_meV_per_atom": 0, "magnetic_order": "none"}, "notes_on_the_results": {"notes": ["The interpolation misses further points by about 22 meV, which is more than our check allows. So the figures are only a guide, and aren't counted as this crystal's values.", "The undoped crystal's own electrons and holes change the coefficient by 10 μV/K or more up to 10²¹ per cm³ at 300 K, up to 10²¹ at 600 K and up to 10²¹ at 900 K, and the second set's often at heavier doping and lower temperature too. Those values, of which some even have their sign reversed, hang on the overlap, and on giving electrons and holes the same relaxation time. r²SCAN can close a real gap.", "The bands have an overlap of 2.48 eV, against an overlap of 2.31 eV without spin–orbit coupling. A narrow gap or an overlap can change much with the method, and these results with it.", "Within 0.3 eV of their bottom, the conduction bands have minima at a point near k = (0.46, 0.5, 0.5) (2 valleys) and at a point near k = (0.42, 0.5, 0.42) (4 valleys, 0.06 eV higher). Here k is in the reciprocal axes of the conventional cell. Valleys with a barrier of under 15 meV between them count as one.", "BoltzTraP2 interpolated the bands from 678 k-points that symmetry leaves distinct, and misses further points in and around the overlap by about 22 meV.", "If the real crystal has a gap, even HSE06 may leave it too narrow or closed, since the structure was relaxed without one, which can move the bonds that set it.", "The undoped values hang on the overlap, and the coefficient above all on the assumption that electrons and holes have the same relaxation time.", "No doping that was calculated gives the coefficient the carriers' own sign, so they have no power factor.", "The remaining notes are on the crystal's structure and ground state.", "Only estimates put some other structures of this formula higher, so one may still be lower. They rest on stored DFT results in the DFT code's r²SCAN."]}, "run_times": {"this_property": ["r²SCAN+SOC single point with band energies, 4 runs (4 atoms, 600 k-points): from 9 s (bands at 265 k-points) to 18 s (bands at 285 k-points) on 16 vCPUs, summing to 59 s.", "BoltzTraP2, band interpolation and Boltzmann transport (4 atoms, 8 bands, 678 irreducible k-points): 49 s on 4 vCPUs (AMD EPYC).", "BoltzTraP2, band interpolation and search for valleys (4 atoms, 8 bands, 678 irreducible k-points): 43 s on 4 vCPUs (AMD EPYC).", "Together these used 22 vCPU-minutes."]}}